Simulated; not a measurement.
{"formula": "Tl3LaNp2Te6", "space_group": "C2/m", "property": "Mössbauer parameters", "of": {"nucleus": "237Np"}, "method": {"name": "r²SCAN+rVV10", "program": "dft", "known_error": "In our tests its isomer shifts missed 6 measured ones by 6 mm/s on average, of a range of 92."}, "notes": ["The parameters are for atoms at rest. They are calculated with harder PAW data than usual. Velocities are for the γ ray of 59.54 keV. The coupling is eQVzz, for the ground level's tabulated quadrupole moment Q of +3886 mb (Stone, IAEA, INDC(NDS)-0833, 2021).", "The isomer shift is against NpAl₂, from the density at the nucleus by a straight line that is fitted to the measured shifts of 6 sites. So few sites, of which only one is in a metal, make the known error itself unsure. The one of Np(VI) was missed by 16 mm/s when it was left out of the fit. We haven't compared this nucleus's calculated couplings with measured ones.", "Spin–orbit coupling is left out, which can move the gradients at and beside Tl, Np and Te. In our tests it moved some heavy elements' by next to nothing, and Bi's in Bi₂Se₃ by over half.", "The gradients are those of the magnetic state, whose order, uneven filling of the orbitals or slight distortion can give a site a gradient or an asymmetry that the structure's symmetry forbids.", "The remaining notes are on the crystal's structure and ground state.", "A partly filled 5f shell has several states in r²SCAN, and a calculation can end in one that is up to 0.1 eV per atom above the lowest, with another gap and another ranking of the magnetic orders.", "The ground state's moments on neptunium are the spins alone, without the orbital moments that spin–orbit coupling brings. The real moments on neptunium, and their order, may be quite different, or they may vanish.", "The ground state leaves out spin–orbit coupling, which may narrow its gap.", "With moments on an open 5f shell, the gap in r²SCAN+rVV10 was typically one to two thirds of HSE06's in our tests, both without spin–orbit coupling, which may narrow them.", "r²SCAN+rVV10 can choose the wrong magnetic order, or give one to a crystal that really has none."], "structure": {"cell": {"a": 7.909, "b": 13.697, "c": 8.451, "beta": 108.18}, "sites": [["Tl", "2a", 0, 0, 0], ["Tl", "4g", 0, 0.3346, 0], ["La", "2d", 0, 0.5, 0.5], ["Np", "4h", 0, 0.1669, 0.5], ["Te", "4i", 0.2348, 0, 0.7208], ["Te", "8j", 0.2436, 0.3307, 0.7225]], "relaxed_in": "r²SCAN+rVV10", "starting_structure": "a calculated one from the Alexandria database"}, "values": {"sites": {"Np": {"isomer_shift_mm_per_s": 23, "quadrupole_coupling_mm_per_s": null}}}, "ground_state": {"method": "r²SCAN+rVV10", "program": "dft", "energy_above_hull_meV_per_atom": 0, "magnetic_order": "antiferromagnetic"}, "notes_on_the_results": {"notes": ["At Np the calculation gives a quadrupole coupling eQVzz of +7.23 mm/s, from Vzz = +3.69 at 57° to its shortest bond (to Te) and η = 0.11, with Vzz in 10²¹ V/m².", "No quadrupole coupling is given as a value, since the f shell may be partly filled, and this calculation can't be relied on for which of its orbitals are filled.", "No hyperfine field is given, since at Np it usually comes mostly from the 5f electrons' orbital moment, which needs spin–orbit coupling."]}, "run_times": {"this_property": ["r²SCAN+rVV10 single point with electric field gradients (24 atoms, 50 k-points, spin-polarised, 800 eV cutoff): 2.7 min on 32 vCPUs (Intel Xeon)."]}}